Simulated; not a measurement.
{"series": "Guests put into the same voids of amorphous Ru₇₀Ta₃₀, in which only the guest changes", "guest": "K", "host": "amorphous Ru₇₀Ta₃₀", "what": "One extra K atom, put in turn into each cell's roomiest void and the roomiest that lies 4.5 Å or more from that, and the lowest way that was found out of the place in which it comes to rest. That can be the site of a host atom, which it has pushed away. These are single hops, often uphill or with neighbours moving too, and not a path across the film.", "method": "Plane-wave PAW DFT in our DFT code, in neutral cells at the host's own lattice, with a Gaussian smearing of 0.1 eV and no vibrational terms. r²SCAN relaxed the atoms to about 0.025 eV/Å, and ran climbing-image elastic bands to 0.06, at the one k-point (¼, ¼, ¼) and without the program's default test that a top has only one unstable direction. Its energies are single points with a search for lower electronic states, on a shifted 2×2×2 mesh, with a smooth cutoff centred on 510 eV, and are extrapolated to no smearing. PBEsol and RPBE have the same structures, scaled to the host's volume in that functional, with no relaxation or search of their own, so a very low barrier can come out negative. They start from r²SCAN's state, or for a foreign guest from V to Ni afresh, with a moment on it.", "search": "The learned potential PET-MAD-S 1.6 let the guest fall, up to six times, to any lower state that it found within 2 Å or behind a barrier under 0.3 eV. It then pulled it in up to 16 directions until it rested in a well 2 Å or more away, and relaxed up to six of those paths. r²SCAN ran up to four of the lowest. From r²SCAN's start, another learned potential then made bands to up to 32 points around the guest, and r²SCAN ran up to three of the lowest. Where r²SCAN met a lower start, both searches proposed again from there, for up to six rounds in all. r²SCAN's lowest band from the last start that moves the guest 1.8 Å or more is given, with any that ends in a well preferred.", "definitions": "The solution energy is the cell's with the guest, less the host's and that of an atom of the guest's element. Where the host relaxed to a lower state once the guest was taken out, that state is the reference (host_settled_by_eV). The barrier is the path's top over its start, and the top over the element is the sum of those two. Any settling of the glass along the path counts in its top and end. An element's reference is its crystal, relaxed in each functional: body-centred cubic K. A rate is (kT/h) exp(−barrier/kT), with that prefactor assumed, for a guest that is already at the start. It ignores the hop back, and so is no rate of diffusion. Neighbours lie within 0.45 Å of the sum of the two covalent radii. Charges and volumes are Bader's, and are null where the program warned of unstable basins at or beside the guest, and for Be, whose charges proved erratic. Moments are Hirshfeld's, and in a host that is otherwise no magnet a small one on the cell alone may be an artefact. atoms_near lists those within 3.6 Å of the guest, by their x, y and z from it in Å. band is at the one k-point, and gives each image's distance of the guest from its start in Å, and its energy in eV. Of the other bands, an unfinished one was usually stopped as too high, so its top is no saddle, and one to no well ends under 0.05 eV below its top. band's_warnings are the program's own codes. estimated_change_at_a_relaxed_volume_eV comes from the pressures and the bulk modulus, and isn't included in any value.", "lab_check": "This missed its check. In 16 scored cases in glasses of metals alone, the main method's mean barrier was on average 48% from the measured activation energy of diffusion (Hahn et al., 1987; Dörner and Mehrer, 1991; Sharma et al., 1994; Faupel et al., 2003; Rigoni et al., 2024), and too low in all, where our mark was 20%. So these single hops' barriers and rates shouldn't be taken for those of long-range diffusion. Changes between guests in one glass were off by a mean of 0.18 eV, or 65% of their measured size, and 8 of the 8 over 0.3 eV had the right sign. Ag's mean barrier in CuZr was 32% over a doubtful measurement that we had set aside beforehand. No solution energy was checked.", "known_errors": "Sites differ, so in nitrides and carbides a case's mean solution energy has a standard error of about 0.24 eV (34% of its typical size), and its mean barrier one of 0.23 eV (18%). In other hosts those are 0.16 eV (26%) and 0.18 eV (16%). A missed path leaves a barrier too high, and a missed site leaves a solution energy too high and usually its barrier too low. A settling of the glass that no run exposed counts as binding, and leaves a solution energy too low. The later rounds of the search lowered the first round's top by over 0.1 eV in 161 of 791 voids. In 5% of hops the motion across the top is chiefly the host's, so the barrier of the guest's own step may differ. In 15 cases, a search twice as hard from another seed moved 90 solution energies by a mean of 0.24 eV (31% of their mean size): 22 down and 14 up by over 0.1 eV, and at worst by 2.0. It moved 88 barriers by a mean of 0.29 eV (22% of their mean size): 22 down and 24 up by over 0.1 eV, and at worst by 2.5. It moved those 15 cases' mean barriers by a mean of 0.16 eV (12% of their mean size). Going from the one k-point to the mesh moved 1309 barriers of voids and vacancies by a mean of 0.05 eV (5% of their mean size), and a 3×3×3 mesh then moved 16 voids' barriers by a mean of 0.02 eV (1% of their mean size). VASP's r²SCAN, on the same structures, differed from 23 barriers by a mean of 0.005 eV (0.5% of their mean size). The test of a top's order left 13 voids' barriers unchanged, 12 of them in metallic glasses. Three more, in trial cells of nitrides, gave no comparison, as the repeat found a lower start. No larger cell was tried.", "the_host": {"cells": "3 periodic cells with no surface, chosen from four or five for a low energy and no strong Bragg peak, though so small a cell can be partly ordered or demixed. Learned potentials quenched them from the melt (NEP89, under 1 GPa, at about 100 K/ps; PET-MAD-S 1.6 at about 60 K/ps). The learned PET-MAD-S 1.6 annealed each briefly and kept whichever of 460 or more local disturbances, swaps of unlike atoms among them, lowered it, and r²SCAN relaxed it to about zero stress. Such a glass can still settle further, and a deposited film can be more porous, less pure or crystalline.", "atoms_in_a_cell": {"Ru": 70, "Ta": 30}, "in_r²SCAN_without_spin": {"density_g_cm3": 13.65, "one_cell's_rough_bulk_modulus_GPa": 280, "states_at_the_Fermi_level_per_eV_and_atom": 0.82, "mean_Bader_charges_e": {"Ru": -0.55, "Ta": 1.28}}}, "over_the_voids": {"solution_energy_eV": {"count": 6, "mean": {"r²SCAN": 5.19, "PBEsol": 5.14, "RPBE": 5.27}, "r²SCAN's_range": [4.46, 5.78], "r²SCAN's_standard_error": 0.19, "methods'_agreement_beyond_0.05_eV": {"on_each_member's_sign": {"agree": 6, "disagree": 0}, "on_each_pair's_order": {"agree": 12, "disagree": 0, "too_close_to_tell": 3}}}, "barrier_eV": {"count": 6, "mean": {"r²SCAN": 1.79, "PBEsol": 1.89, "RPBE": 1.69}, "r²SCAN's_range": [1.18, 2.59], "r²SCAN's_standard_error": 0.23, "methods'_agreement_beyond_0.05_eV": {"on_each_member's_sign": {"agree": 6, "disagree": 0}, "on_each_pair's_order": {"agree": 14, "disagree": 1}}}, "top_over_the_element_eV": {"count": 6, "mean": {"r²SCAN": 6.98, "PBEsol": 7.03, "RPBE": 6.96}, "r²SCAN's_range": [6.56, 7.46], "r²SCAN's_standard_error": 0.13, "methods'_agreement_beyond_0.05_eV": {"on_each_member's_sign": {"agree": 6, "disagree": 0}, "on_each_pair's_order": {"agree": 12, "disagree": 2, "too_close_to_tell": 1}}}}, "voids": [{"cell": 1, "took_the_site_of_a_host_atom": "Ta", "solution_energy_eV": {"r²SCAN": 5.78, "PBEsol": 5.72, "RPBE": 5.86}, "barrier_eV": {"r²SCAN": 1.18, "PBEsol": 1.16, "RPBE": 0.91}, "top_over_the_element_eV": {"r²SCAN": 6.96, "PBEsol": 6.89, "RPBE": 6.77}, "end_over_start_eV": {"r²SCAN": -0.04, "PBEsol": -0.06, "RPBE": -0.17}, "log10_of_the_hop's_rate_per_s": {"100 °C": {"r²SCAN": -3.0, "PBEsol": -2.8, "RPBE": 0.6, "spread": 3.6}, "400 °C": {"r²SCAN": 4.3, "PBEsol": 4.5, "RPBE": 6.3, "spread": 2.0}}, "in_r²SCAN": {"start's_distance_from_the_void_Å": 2.4, "at_the_start": {"neighbours": {"Ru": {"count": 10, "shortest_Å": 2.74, "mean_Å": 3.1}, "Ta": {"count": 5, "shortest_Å": 2.76, "mean_Å": 3.1}}, "charge_e": 0.52, "volume_Å³": 13.3, "moment_μB": 0.0, "atoms_near": "Ru 2.07 -0.08 -1.79; Ta -1.06 1.11 -2.30; Ru -0.64 -2.69 -0.76; Ta -1.58 -0.01 2.45; Ru -0.20 -2.27 1.93; Ru 1.01 0.41 2.79; Ta 2.32 -1.34 1.37; Ru 1.03 2.51 -1.48; Ta -1.09 2.86 0.60; Ru 2.75 1.57 0.23; Ru -2.97 1.14 0.18; Ru -0.19 -1.07 -3.01; Ru -2.54 -1.89 0.64; Ru 1.63 -2.58 -1.76"}, "host_atoms_displaced_over_1_Å_at_the_start": {"Ru": 2, "Ta": 1}, "rise_in_the_cell's_pressure_on_insertion_GPa": 4.74, "estimated_change_at_a_relaxed_volume_eV": {"solution_energy": -0.39, "barrier": -0.26}, "at_the_top": {"neighbours": {"Ru": {"count": 11, "shortest_Å": 2.69, "mean_Å": 3.29}, "Ta": {"count": 6, "shortest_Å": 3.01, "mean_Å": 3.3}}, "charge_e": 0.58, "volume_Å³": 14.3, "moment_μB": 0.0, "atoms_near": "Ru 1.86 1.95 0.02; Ru 0.86 -1.90 -1.97; Ru -0.47 -2.95 0.20; Ta -2.07 -1.70 -1.38; Ru 2.93 -0.65 -0.39; Ru -2.57 1.00 1.30; Ta -0.42 2.35 1.92; Ta -1.15 -0.59 2.92; Ru 1.37 0.21 2.97; Ru 0.22 2.13 -2.60; Ta -0.33 -0.26 -3.40; Ta -2.27 2.47 -0.76"}, "moving_most_across_the_top": "Ta, 5.4 Å from the guest", "at_the_end": {"neighbours": {"Ru": {"count": 11, "shortest_Å": 2.77, "mean_Å": 3.16}, "Ta": {"count": 6, "shortest_Å": 2.81, "mean_Å": 3.35}}, "charge_e": 0.54, "volume_Å³": 13.5, "moment_μB": 0.0}, "jump_Å": 2.1, "neighbours_left_behind": 4, "other_atoms_that_moved_over_1_Å": ["Ta 3.5", "Ta 2.7", "Ru 2.2", "Ta 1.2", "Ru 1.1", "Ru 1.1"], "band": [[0.0, 0.0], [0.4, 0.88], [0.7, 0.71], [1.0, 0.82], [1.2, 0.85], [1.5], [1.8, 0.97], [2.1, 0.06], [2.1, 0.09], [2.0, -0.13], [2.1, 0.07]], "band's_warnings": ["neb_end_point"], "other_bands'_tops_eV": ["2.20 (unfinished)"], "moved_with_spin": false, "rise_in_the_cell's_pressure_from_start_to_top_GPa": 1.4}}, {"cell": 1, "took_the_site_of_a_host_atom": "Ru", "solution_energy_eV": {"r²SCAN": 5.34, "PBEsol": 5.26, "RPBE": 5.37}, "barrier_eV": {"r²SCAN": 1.89, "PBEsol": 1.97, "RPBE": 1.83}, "top_over_the_element_eV": {"r²SCAN": 7.23, "PBEsol": 7.23, "RPBE": 7.2}, "end_over_start_eV": {"r²SCAN": -0.87, "PBEsol": -0.6, "RPBE": -0.7}, "log10_of_the_hop's_rate_per_s": {"100 °C": {"r²SCAN": -12.7, "PBEsol": -13.7, "RPBE": -11.8, "spread": 1.9}, "400 °C": {"r²SCAN": -1.0, "PBEsol": -1.6, "RPBE": -0.5, "spread": 1.1}}, "in_r²SCAN": {"start's_distance_from_the_void_Å": 2.6, "at_the_start": {"neighbours": {"Ru": {"count": 11, "shortest_Å": 2.71, "mean_Å": 3.18}, "Ta": {"count": 6, "shortest_Å": 2.88, "mean_Å": 3.33}}, "charge_e": 0.54, "volume_Å³": 13.7, "moment_μB": 0.0, "atoms_near": "Ru 0.75 -0.72 2.50; Ru -0.61 -1.33 -2.33; Ru 2.06 -0.99 -1.75; Ta 1.40 2.39 0.77; Ru -2.09 -1.02 1.71; Ta -2.16 0.90 -1.94; Ru 0.50 1.33 -2.87; Ru -0.12 -2.99 1.38; Ru 2.22 -2.29 0.85; Ru -0.35 3.04 -1.25; Ta -0.70 1.61 2.82; Ta -2.50 -2.29 -0.68; Ru -2.05 2.73 0.67; Ru 2.99 1.41 -1.19"}, "host_atoms_displaced_over_1_Å_at_the_start": {"Ru": 8, "Ta": 1}, "rise_in_the_cell's_pressure_on_insertion_GPa": 4.78, "estimated_change_at_a_relaxed_volume_eV": {"solution_energy": -0.39, "barrier": -0.13}, "at_the_top": {"neighbours": {"Ru": {"count": 13, "shortest_Å": 2.53, "mean_Å": 3.34}, "Ta": {"count": 6, "shortest_Å": 2.59, "mean_Å": 3.3}}, "charge_e": 0.51, "volume_Å³": 13.6, "moment_μB": 0.0, "atoms_near": "Ru -1.51 -1.78 0.97; Ta 2.32 0.55 -1.02; Ru -2.81 0.19 -0.24; Ru 1.40 -1.73 1.85; Ta 0.84 1.27 2.55; Ta -1.37 0.34 -2.75; Ru -2.01 2.33 -0.77; Ru 0.34 2.42 -2.09; Ru -2.30 0.25 2.31; Ru 0.31 -1.79 -2.73; Ru 2.60 2.21 0.88; Ta 0.26 3.53 0.17; Ru 0.66 -3.49 0.15"}, "moving_most_across_the_top": "the guest", "at_the_end": {"neighbours": {"Ru": {"count": 12, "shortest_Å": 2.67, "mean_Å": 3.14}, "Ta": {"count": 6, "shortest_Å": 2.89, "mean_Å": 3.5}}, "charge_e": 0.55, "volume_Å³": 13.3, "moment_μB": 0.0}, "jump_Å": 2.99, "neighbours_left_behind": 10, "other_atoms_that_moved_over_1_Å": ["Ta 2.6", "Ta 2.6", "Ru 2.4"], "band": [[0.0, 0.0], [0.1, 0.08], [0.1, 0.04], [0.5, 0.61], [0.9, 1.69], [1.3, 1.89], [1.8, 1.73], [2.3, 0.66], [2.6, -0.14], [2.8, -0.48], [3.0, -0.7]], "other_bands'_tops_eV": ["2.62", "2.62"], "moved_with_spin": false, "rise_in_the_cell's_pressure_from_start_to_top_GPa": 0.76}}, {"cell": 2, "solution_energy_eV": {"r²SCAN": 5.54, "PBEsol": 5.28, "RPBE": 5.66}, "barrier_eV": {"r²SCAN": 1.38, "PBEsol": 1.55, "RPBE": 1.32}, "top_over_the_element_eV": {"r²SCAN": 6.92, "PBEsol": 6.83, "RPBE": 6.98}, "end_over_start_eV": {"r²SCAN": 0.49, "PBEsol": 0.66, "RPBE": 0.47}, "log10_of_the_hop's_rate_per_s": {"100 °C": {"r²SCAN": -5.7, "PBEsol": -8.0, "RPBE": -4.9, "spread": 3.1}, "400 °C": {"r²SCAN": 2.8, "PBEsol": 1.6, "RPBE": 3.3, "spread": 1.7}}, "in_r²SCAN": {"start's_distance_from_the_void_Å": 0.7, "at_the_start": {"neighbours": {"Ru": {"count": 10, "shortest_Å": 2.52, "mean_Å": 3.15}, "Ta": {"count": 7, "shortest_Å": 2.72, "mean_Å": 3.2}}, "charge_e": 0.41, "volume_Å³": 12.4, "moment_μB": 0.0, "atoms_near": "Ru -1.81 0.25 -1.74; Ru 0.41 2.57 0.17; Ta 2.05 -0.40 1.74; Ru -2.52 0.10 1.05; Ta 2.23 1.02 -1.22; Ru 0.65 -1.75 -2.21; Ta -1.36 -2.53 -0.77; Ru 0.83 -2.90 0.42; Ta -0.91 -1.96 2.21; Ta -0.60 1.76 2.49; Ru 2.87 -1.62 -0.58; Ru -2.14 2.60 -0.03; Ru -0.49 2.56 -2.36; Ru 2.60 2.13 1.27"}, "host_atoms_displaced_over_1_Å_at_the_start": {"Ru": 1}, "rise_in_the_cell's_pressure_on_insertion_GPa": 3.89, "estimated_change_at_a_relaxed_volume_eV": {"solution_energy": -0.26, "barrier": -0.12}, "at_the_top": {"neighbours": {"Ru": {"count": 9, "shortest_Å": 2.78, "mean_Å": 3.13}, "Ta": {"count": 6, "shortest_Å": 2.66, "mean_Å": 3.09}}, "charge_e": 0.46, "volume_Å³": 13.0, "moment_μB": 0.0, "atoms_near": "Ta 2.19 0.80 1.27; Ta -1.19 -1.91 -1.42; Ta -1.37 -0.48 2.32; Ru -2.37 1.34 0.59; Ru 1.61 -2.32 -0.62; Ru -1.50 1.32 -2.12; Ru 0.65 -0.77 -2.77; Ru 0.22 3.03 -0.22; Ta 2.09 1.87 -1.58; Ru 1.69 -1.78 2.11; Ru 3.11 -0.51 -1.00; Ta -0.56 2.62 2.13; Ru -3.02 -1.61 0.72; Ru 0.75 0.59 3.41"}, "moving_most_across_the_top": "Ru, 2.9 Å from the guest", "at_the_end": {"neighbours": {"Ru": {"count": 13, "shortest_Å": 2.44, "mean_Å": 3.24}, "Ta": {"count": 4, "shortest_Å": 2.71, "mean_Å": 3.04}}, "charge_e": 0.49, "volume_Å³": 13.3, "moment_μB": 0.0}, "jump_Å": 3.2, "neighbours_left_behind": 10, "other_atoms_that_moved_over_1_Å": ["Ru 2.1"], "band": [[0.0, 0.0], [0.1, 0.23], [0.4, 0.77], [0.8, 1.12], [1.1, 1.38], [1.3, 1.17], [1.6, 1.0], [2.0, 0.89], [2.4, 0.71], [2.8, 0.58], [3.2, 0.48]], "other_bands'_tops_eV": ["1.44", "1.85 (unfinished)"], "moved_with_spin": false, "rise_in_the_cell's_pressure_from_start_to_top_GPa": 0.79}}, {"cell": 2, "took_the_site_of_a_host_atom": "Ru", "solution_energy_eV": {"r²SCAN": 4.46, "PBEsol": 4.42, "RPBE": 4.54}, "barrier_eV": {"r²SCAN": 2.29, "PBEsol": 2.48, "RPBE": 2.24}, "top_over_the_element_eV": {"r²SCAN": 6.75, "PBEsol": 6.9, "RPBE": 6.77}, "end_over_start_eV": {"r²SCAN": 2.04, "PBEsol": 2.28, "RPBE": 2.0}, "log10_of_the_hop's_rate_per_s": {"100 °C": {"r²SCAN": -18.0, "PBEsol": -20.6, "RPBE": -17.3, "spread": 3.3}, "400 °C": {"r²SCAN": -4.0, "PBEsol": -5.4, "RPBE": -3.6, "spread": 1.8}}, "in_r²SCAN": {"start's_distance_from_the_void_Å": 1.9, "at_the_start": {"neighbours": {"Ru": {"count": 15, "shortest_Å": 2.78, "mean_Å": 3.24}, "Ta": {"count": 4, "shortest_Å": 3.04, "mean_Å": 3.37}}, "charge_e": 0.58, "volume_Å³": 13.8, "moment_μB": 0.0, "atoms_near": "Ru -1.53 -0.10 2.33; Ru 1.53 -0.43 2.31; Ru -2.48 1.61 0.20; Ta 2.02 -1.41 -1.78; Ru -1.61 -2.60 0.06; Ru 0.55 0.70 -2.95; Ta -2.45 0.23 -1.96; Ta 2.05 2.16 -1.29; Ru 3.24 0.17 0.13; Ru -0.12 3.26 0.28; Ru 2.11 2.13 1.35; Ru -0.65 -1.93 -2.58; Ru -1.01 2.49 -1.93; Ru 2.38 -2.25 0.65; Ru 0.12 -2.76 1.89; Ru -3.38 -0.84 0.61; Ru 0.60 -3.44 -0.74"}, "host_atoms_displaced_over_1_Å_at_the_start": {"Ru": 3}, "rise_in_the_cell's_pressure_on_insertion_GPa": 4.42, "estimated_change_at_a_relaxed_volume_eV": {"solution_energy": -0.34, "barrier": -0.18}, "at_the_top": {"neighbours": {"Ru": {"count": 13, "shortest_Å": 2.63, "mean_Å": 3.2}, "Ta": {"count": 5, "shortest_Å": 3.09, "mean_Å": 3.64}}, "charge_e": 0.55, "volume_Å³": 13.5, "moment_μB": 0.0, "cell's_moment_μB": 1.0, "atoms_near": "Ru -0.68 -0.57 -2.47; Ru -1.23 2.30 0.80; Ru 1.47 1.06 2.08; Ru -2.05 1.32 -1.41; Ru 2.48 -1.20 0.67; Ru -1.54 -2.36 0.44; Ru 0.45 -1.53 2.49; Ta 2.82 1.25 -0.10; Ta 1.01 -2.89 -1.23; Ru -3.24 0.23 0.77"}, "moving_most_across_the_top": "Ru, 5.0 Å from the guest", "at_the_end": {"neighbours": {"Ru": {"count": 11, "shortest_Å": 2.59, "mean_Å": 3.09}, "Ta": {"count": 5, "shortest_Å": 3.11, "mean_Å": 3.62}}, "charge_e": 0.56, "volume_Å³": 13.8, "moment_μB": 0.0, "cell's_moment_μB": 1.0}, "jump_Å": 2.02, "neighbours_left_behind": 8, "other_atoms_that_moved_over_1_Å": ["Ta 2.2", "Ru 2.0", "Ru 1.9", "Ru 1.4"], "band": [[0.0, 0.0], [0.2, 0.13], [0.3, 0.22], [0.6, 0.45], [0.8, 0.83], [1.0, 1.01], [1.1, 1.41], [1.3, 1.93], [1.6, 2.24], [1.7, 2.36], [2.0, 2.24]], "other_bands'_tops_eV": ["2.97 (unfinished)", "3.17 (unfinished)"], "moved_with_spin": false, "rise_in_the_cell's_pressure_from_start_to_top_GPa": 1.06}}, {"cell": 3, "took_the_site_of_a_host_atom": "Ta", "doubts": ["Some of these results are doubtful; see the notes after them."], "solution_energy_eV": {"r²SCAN": 5.12, "PBEsol": 5.25, "RPBE": 5.21}, "barrier_eV": {"r²SCAN": 1.43, "PBEsol": 1.42, "RPBE": 1.27}, "top_over_the_element_eV": {"r²SCAN": 6.56, "PBEsol": 6.67, "RPBE": 6.48}, "end_over_start_eV": {"r²SCAN": 0.66, "PBEsol": 0.46, "RPBE": 0.51}, "log10_of_the_hop's_rate_per_s": {"100 °C": {"r²SCAN": -6.5, "PBEsol": -6.3, "RPBE": -4.3, "spread": 2.2}, "400 °C": {"r²SCAN": 2.4, "PBEsol": 2.5, "RPBE": 3.6, "spread": 1.2}}, "in_r²SCAN": {"start's_distance_from_the_void_Å": 2.1, "at_the_start": {"neighbours": {"Ru": {"count": 14, "shortest_Å": 2.75, "mean_Å": 3.19}, "Ta": {"count": 3, "shortest_Å": 3.01, "mean_Å": 3.25}}, "charge_e": 0.58, "volume_Å³": 13.9, "moment_μB": 0.0, "atoms_near": "Ru -1.91 -0.85 -1.78; Ru 2.19 1.83 -0.40; Ru 1.30 1.07 2.40; Ru -0.55 1.32 -2.60; Ta -0.29 -2.49 1.66; Ru 0.44 -1.59 -2.53; Ta -1.29 1.69 2.15; Ru 0.34 3.14 0.66; Ru 2.49 -0.23 -2.09; Ru -1.94 -0.77 2.51; Ru 3.22 -0.39 0.38; Ru 1.95 -1.59 2.08; Ru 1.90 -2.55 -0.82; Ru -3.35 0.53 0.41; Ru -2.04 2.83 -0.32"}, "host_atoms_displaced_over_1_Å_at_the_start": {"Ru": 8, "Ta": 3}, "rise_in_the_cell's_pressure_on_insertion_GPa": 5.18, "estimated_change_at_a_relaxed_volume_eV": {"solution_energy": -0.47, "barrier": -0.14}, "at_the_top": {"neighbours": {"Ru": {"count": 12, "shortest_Å": 2.83, "mean_Å": 3.23}, "Ta": {"count": 5, "shortest_Å": 3.07, "mean_Å": 3.32}}, "charge_e": 0.6, "volume_Å³": 14.4, "moment_μB": 0.0, "atoms_near": "Ru -1.88 -2.11 -0.03; Ru 2.34 1.47 1.11; Ru -1.56 2.34 -1.23; Ta -0.19 -2.36 1.96; Ru 0.21 2.24 2.15; Ta 0.84 2.89 -0.81; Ru 2.48 -1.59 -1.10; Ru 2.42 0.90 -1.80; Ru -2.22 1.85 1.27; Ru 0.24 -2.95 -1.23; Ta 0.83 -0.90 -3.03; Ru -1.55 -1.39 -2.53; Ru 3.05 -0.90 1.20; Ta -3.43 0.17 -0.46; Ru 1.07 -0.24 3.32"}, "moving_most_across_the_top": "Ru, 4.0 Å from the guest", "at_the_end": {"neighbours": {"Ru": {"count": 13, "shortest_Å": 2.87, "mean_Å": 3.28}, "Ta": {"count": 5, "shortest_Å": 2.95, "mean_Å": 3.31}}, "charge_e": 0.6, "volume_Å³": 14.4, "moment_μB": 0.0}, "jump_Å": 2.04, "neighbours_left_behind": 6, "other_atoms_that_moved_over_1_Å": ["Ru 2.7", "Ru 2.1", "Ta 2.1", "Ta 2.1", "Ru 1.3", "Ta 1.2"], "band": [[0.0, 0.0], [0.2, 0.53], [0.8, 0.84], [1.3, 0.89], [1.7, 0.63], [1.8, 1.07], [1.9, 1.51], [1.9, 0.93], [2.0, 0.94], [2.0, 0.78], [2.0, 0.65]], "other_bands'_tops_eV": ["1.75 (unfinished)", "2.11 (unfinished)", "2.61 (unfinished)"], "moved_with_spin": false, "rise_in_the_cell's_pressure_from_start_to_top_GPa": 0.71}, "notes_on_the_results": {"doubts": ["The motion across the top is chiefly that of other atoms, so the barrier of the hopping atom's own step may differ."]}}, {"cell": 3, "took_the_site_of_a_host_atom": "Ru", "solution_energy_eV": {"r²SCAN": 4.87, "PBEsol": 4.91, "RPBE": 5.01}, "barrier_eV": {"r²SCAN": 2.59, "PBEsol": 2.79, "RPBE": 2.55}, "top_over_the_element_eV": {"r²SCAN": 7.46, "PBEsol": 7.7, "RPBE": 7.56}, "end_over_start_eV": {"r²SCAN": 1.06, "PBEsol": 1.01, "RPBE": 1.05}, "log10_of_the_hop's_rate_per_s": {"100 °C": {"r²SCAN": -22.2, "PBEsol": -24.8, "RPBE": -21.5, "spread": 3.3}, "400 °C": {"r²SCAN": -6.3, "PBEsol": -7.7, "RPBE": -5.9, "spread": 1.8}}, "in_r²SCAN": {"start's_distance_from_the_void_Å": 2.0, "at_the_start": {"neighbours": {"Ru": {"count": 10, "shortest_Å": 2.64, "mean_Å": 3.1}, "Ta": {"count": 6, "shortest_Å": 2.91, "mean_Å": 3.34}}, "charge_e": 0.54, "volume_Å³": 13.5, "moment_μB": 0.0, "atoms_near": "Ru 0.01 -2.23 1.41; Ru -2.21 -1.63 -0.21; Ru 1.37 1.71 1.68; Ta -2.67 1.08 -0.42; Ta 2.55 1.41 -0.53; Ru 2.65 -1.25 -0.86; Ru -1.49 -1.03 -2.51; Ru 2.15 -0.88 2.07; Ru -0.78 2.02 -2.26; Ru 1.44 0.67 -2.72; Ta -0.46 3.26 -0.05; Ta 0.84 -2.06 -2.70; Ru -0.97 2.40 2.36"}, "host_atoms_displaced_over_1_Å_at_the_start": {"Ru": 1, "Ta": 1}, "rise_in_the_cell's_pressure_on_insertion_GPa": 5.02, "estimated_change_at_a_relaxed_volume_eV": {"solution_energy": -0.45, "barrier": -0.16}, "at_the_top": {"neighbours": {"Ru": {"count": 11, "shortest_Å": 2.45, "mean_Å": 3.17}, "Ta": {"count": 6, "shortest_Å": 2.79, "mean_Å": 3.62}}, "charge_e": 0.49, "volume_Å³": 13.3, "moment_μB": 0.0, "atoms_near": "Ru 1.39 -0.77 -1.86; Ru -1.37 -1.78 1.33; Ru -0.09 2.24 1.40; Ru -2.68 -0.28 -0.14; Ru 0.58 -0.23 2.69; Ta 0.63 2.31 -1.43; Ru 0.09 -3.12 -0.46; Ru 2.94 -1.06 1.60; Ta 3.44 0.13 -0.71; Ru 1.06 -2.72 2.02; Ta -0.79 -1.57 -3.11"}, "moving_most_across_the_top": "the guest", "at_the_end": {"neighbours": {"Ru": {"count": 12, "shortest_Å": 2.46, "mean_Å": 3.08}, "Ta": {"count": 6, "shortest_Å": 2.91, "mean_Å": 3.57}}, "charge_e": 0.48, "volume_Å³": 12.6, "moment_μB": 0.0}, "jump_Å": 3.07, "neighbours_left_behind": 9, "other_atoms_that_moved_over_1_Å": ["Ru 2.5", "Ru 1.5", "Ru 1.4", "Ta 1.4", "Ru 1.2"], "band": [[0.0, 0.0], [0.2, 0.13], [0.5, 0.82], [1.0, 1.88], [1.7, 2.44], [2.0, 2.21], [2.4, 1.56], [2.7, 0.94], [3.1, 0.92], [3.0, 0.9], [3.1, 0.99]], "band's_warnings": ["neb_end_point"], "moved_with_spin": false, "rise_in_the_cell's_pressure_from_start_to_top_GPa": 0.84}}], "run_times": ["a search for paths on the learned potential PET-MAD-S 1.6 (101 atoms): 3,817 s on 16 vCPUs (Intel Xeon).", "r²SCAN relaxations and elastic bands in our DFT code, for a guest in a void, 7 runs (101 atoms): 39 to 214 s each on one H100.", "searches for saddles and their ends with a learned potential, and not DFT, 6 runs (101 atoms): 2 to 54 s each on one shared H100.", "searches for lower electronic states, and single points in r²SCAN, PBEsol and RPBE, in our DFT code, 7 runs (100 to 101 atoms): 60 to 166 s each on one H100.", "r²SCAN relaxation of an element's crystal in our DFT code (1 atoms): 8 s on 8 vCPUs (AMD EPYC).", "PBEsol relaxation of an element's crystal in our DFT code (1 atoms): 7 s on 8 vCPUs (AMD EPYC).", "RPBE relaxation of an element's crystal in our DFT code (1 atoms): 8 s on 8 vCPUs (AMD EPYC).", "searches for lower electronic states, and single points in r²SCAN, PBEsol and RPBE, in our DFT code, 2 runs (100 atoms): 44 to 48 s each on one H200."]}